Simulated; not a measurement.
{"formula": "C20H16Cu2N4O21V8", "space_group": "P-1", "property": "band gap and magnetic moments under pressure", "method": {"name": "r²SCAN+rVV10, from cells of slightly less and more volume with the shape and atoms relaxed, at 0 K", "program": "dft", "known_error": "In our tests of r²SCAN on nine mostly stiff crystals without moments, the gap's dE/d ln V was on average 1.0 eV from the measured one and its dE/dP 7 meV per GPa, though a soft crystal's error per GPa can be many times that, and those tests say nothing of a magnet's slopes."}, "notes": ["Its molecules, chains or layers are only weakly bound to one another, so the modulus, and any slope per GPa, is rough.", "The remaining notes are on the crystal's structure and ground state.", "r²SCAN binds monovalent Cu in oxides too weakly against divalent Cu and the metal, by about 0.1 eV for each Cu atom in our test against measurement. So it makes Cu₂O unstable against CuO and Cu, though the real one is stable.", "Without a U, the gap in r²SCAN+rVV10 of a compound with moments on an open d shell can be several times too narrow.", "r²SCAN+rVV10 can choose the wrong magnetic order, or give one to a crystal that really has none."], "caution": "Some of these results are doubtful; see the notes after them.", "values": {"gap_slope_with_pressure_meV_per_GPa": 3.8, "gap_slope_with_log_volume_eV": -0.07, "least_direct_gap_slope_with_log_volume_eV": -0.16, "log_moment_slope_with_log_volume": 0.02, "hydrostatic_bulk_modulus_GPa": 18.9}, "structure": {"cell": {"a": 7.981, "b": 9.488, "c": 11.527, "alpha": 86.08, "beta": 72.51, "gamma": 73.25}, "sites": [["N", "2i", 0.3505, 0.5481, 0.3216], ["N", "2i", 0.4398, 0.4146, 0.8926], ["H", "2i", -0.0084, 0.6977, 0.0613], ["H", "2i", 0.1039, 0.6247, 0.4534], ["H", "2i", 0.1207, 0.4679, 0.1636], ["H", "2i", 0.1542, 0.737, 0.8466], ["H", "2i", 0.178, 0.4292, 0.599], ["H", "2i", 0.2974, 0.743, 0.6622], ["H", "2i", 0.4106, 0.2903, 0.0472], ["H", "2i", 0.4871, 0.2411, 0.5396], ["Cu", "2i", 0.3161, 0.7076, 0.2043], ["V", "2i", 0.1118, 0.0839, 0.6224], ["V", "2i", 0.1284, 0.1751, 0.319], ["V", "2i", 0.1997, 0.0046, 0.0359], ["V", "2i", 0.4696, 0.0288, 0.7535], ["C", "2i", 0.1171, 0.6173, 0.013], ["C", "2i", 0.1884, 0.4912, 0.0709], ["C", "2i", 0.2082, 0.6401, 0.8936], ["C", "2i", 0.2338, 0.5404, 0.4308], ["C", "2i", 0.2775, 0.4304, 0.5115], ["C", "2i", 0.3498, 0.391, 0.0068], ["C", "2i", 0.3712, 0.5369, 0.8356], ["C", "2i", 0.4314, 0.6643, 0.6352], ["C", "2i", 0.4476, 0.3272, 0.4782], ["C", "2i", 0.4846, 0.5533, 0.7125], ["O", "1a", 0, 0, 0], ["O", "2i", 0.0324, 0.3468, 0.3175], ["O", "2i", 0.0585, 0.7914, 0.284], ["O", "2i", 0.0593, 0.9224, 0.6272], ["O", "2i", 0.1458, 0.1177, 0.1543], ["O", "2i", 0.1559, 0.147, 0.4783], ["O", "2i", 0.3066, 0.8377, 0.068], ["O", "2i", 0.3162, 0.0483, 0.6678], ["O", "2i", 0.3394, 0.0738, 0.9091], ["O", "2i", 0.3897, 0.1448, 0.2575], ["O", "2i", 0.4018, 0.861, 0.2944]], "relaxed_in": "r²SCAN+rVV10", "starting_structure": "a measured one from the Crystallography Open Database"}, "ground_state": {"method": "r²SCAN+rVV10", "program": "dft", "energy_above_hull_meV_per_atom": 176, "band_gap_eV": 0.27, "magnetic_order": "ferrimagnetic"}, "notes_on_the_results": {"notes": ["With 1% less and more volume (steps of 0.01 in ln V), and the shape and atoms relaxed, in the same magnetic order, the pressure changes by +0.20 and −0.18 GPa, which is a bulk modulus of 18.9 GPa. Each 1% of volume changes a by 0.18%, b by 0.80% and c by 0.08%, and the angles too.", "The r²SCAN+rVV10 gap changes by +1 meV when squeezed and by −1 meV when stretched, so dE/d ln V is −0.07 eV and dE/dP is 3.8 meV per GPa.", "The least direct gap changes by +2 meV when squeezed and by −2 meV when stretched, so its dE/d ln V is −0.16 eV and its dE/dP is 8.6 meV per GPa.", "The integral of the spin density's size, which is 0.07 μB per atom, changes by −0.02% when squeezed and by +0.02% when stretched, so d ln m/d ln V is 0.02.", "A slope of under 1 eV in the volume is within the method's error, so even its sign is unsure."]}, "run_times": {"this_property": ["r²SCAN+rVV10 relaxation in a fixed cell, 11 runs (71 atoms, 60 k-points, spin-polarised): from 81 s (2 steps) to 6.4 min (10 steps) on 16 vCPUs, summing to 43 min.", "r²SCAN+rVV10 single point with band energies, 3 runs (71 atoms, 60 k-points, bands at 134 k-points, spin-polarised): 2.5 to 8.5 min each on 16 vCPUs, summing to 14 min.", "Together these used 15 vCPU-hours."]}}